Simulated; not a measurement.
{"formula": "PbMn7O12", "space_group": "Im-3", "property": "electric field gradients and quadrupole couplings", "method": {"name": "r²SCAN+U (U = 1.7 eV on Mn)", "program": "dft", "known_error": "In our tests on 74 crystals, none a known magnet or with a U, 83 quadrupole couplings lay typically 10% from the measured ones, but small ones can be far off, and in four salts with nearly degenerate d orbitals Fe's Mössbauer splittings were mostly 1.6 to 3 times too large."}, "notes": ["The gradients are for atoms at rest. Vzz is the tensor's principal value of largest size. A coupling is the size of eQVzz/h, for the isotope's tabulated quadrupole moment Q (Stone, IAEA, INDC(NDS)-0833, 2021). A site's number counts its element's sites in the structure's order.", "Spin–orbit coupling is left out, which can move the gradients at and beside Pb. In our tests it moved some heavy elements' by next to nothing, and Bi's in Bi₂Se₃ by over half.", "The gradients are those of the magnetic state, whose order, uneven filling of the orbitals or slight distortion can give a site a gradient or an asymmetry that the structure's symmetry forbids. Where it makes a site's atoms differ, the largest is given. An NQR line leaves out the hyperfine field of that order, which would split it.", "The remaining notes are on the crystal's structure and ground state.", "r²SCAN+U can choose the wrong magnetic order, or give one to a crystal that really has none."], "caution": "Some of these results are doubtful; see the notes after them.", "values": {"sites": {"Pb": {"Vzz_1e21_V_per_m2": 0.0}, "Mn1": {"Vzz_1e21_V_per_m2": 9.41, "asymmetry": 0.07, "Vzz_axis": "along ⟨100⟩", "isotope": "55Mn", "quadrupole_coupling_size_MHz": 75.1, "highest_NQR_line_MHz": 22.5}, "Mn2": {"Vzz_1e21_V_per_m2": 0.26, "asymmetry": 0.0, "Vzz_axis": "along ⟨111⟩", "isotope": "55Mn", "quadrupole_coupling_size_MHz": 2.1, "highest_NQR_line_MHz": 0.63}, "O": {"Vzz_1e21_V_per_m2": -7.75, "asymmetry": 0.62, "isotope": "17O", "quadrupole_coupling_size_MHz": 4.8, "highest_NQR_line_MHz": 1.35}}}, "structure": {"cell": {"a": 7.448}, "sites": [["Pb", "2a", 0, 0, 0], ["Mn", "6b", 0, 0.5, 0.5], ["Mn", "8c", 0.25, 0.25, 0.25], ["O", "24g", 0, 0.1813, 0.3141]], "relaxed_in": "r²SCAN+U (U = 1.7 eV on Mn)", "starting_structure": "a calculated one from the Materials Project"}, "ground_state": {"method": "r²SCAN+U", "program": "dft", "energy_above_hull_meV_per_atom": 17, "magnetic_order": "ferromagnetic", "kind_of_order_is_decided_in_this_method": false}, "notes_on_the_results": {"notes": ["By Löwdin's projections, Mn1's d orbitals hold 5.02 electrons, and dxy + dx²−y² − (dxz + dyz)/2 − dz² is −0.23, with z along the axis of Vzz; Mn2's d orbitals hold 5.01 electrons, and dxy + dx²−y² − (dxz + dyz)/2 − dz² is −0.04, with z along the axis of Vzz. These counts move charge from anions to cations, so they compare only between sites with like neighbours, and to about 0.03 electron. A positive imbalance makes Vzz more positive, but uneven p orbitals, which aren't counted, often outweigh it.", "At O, a coarser mesh of k-points may change the gradient by up to a quarter, or by 0.04 × 10²¹ V/m² where it is small.", "The remaining notes are on the crystal's structure and ground state.", "The Mn ions lie on a symmetry axis and, by a rough count from the net moment, may have their d level partly filled, and no run started from a Jahn–Teller distortion that alternates from ion to ion. So r²SCAN+U could have missed a gap that needs such a distortion, or an order of the orbitals or charges.", "The electrons with a U may settle in several states, and this is the lowest that a search found in this cell.", "The crystal comes out as a metal with its U, which suits insulators: a U favours moments, and an order of charges or orbitals that would open a gap can be missed."]}, "run_times": {"this_property": ["r²SCAN+U single point with electric field gradients, 2 runs (20 atoms, spin-polarised): 22 s (8×8×8 k-mesh) and 26 s (864 k-points) on 16 vCPUs (AMD EPYC).", "r²SCAN+U single point (20 atoms, 8×8×8 k-mesh, spin-polarised): 30 s on 16 vCPUs (AMD EPYC).", "Together these used 21 vCPU-minutes."]}}